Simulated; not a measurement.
{"formula": "CaLaMgNbO6", "space_group": "Cm", "property": "dielectric response", "method": {"name": "r²SCAN perturbation theory, at 0 K", "program": "dft", "known_error": "In our tests against measurements, in r²SCAN, electronic permittivities under 5, in transition metals' compounds, were typically 10% off (4 crystals), and static ones from 20 to 40 were 16% off (20, mostly measured at room temperature)."}, "notes": ["The indices and the reflectance, at normal incidence, hold well below the gap and above the vibrations, and the polarisability is by Clausius and Mossotti's relation. A single permittivity is a mean over directions, and the single index and the reflectance follow from the mean electronic permittivity. The principal indices are listed lowest first, and the birefringence is their spread.", "Tensors have x along a and y in the plane of a and b, and a Born tensor is that of the atom at its site's listed position, with a row for each direction of the field. An element's sites are numbered in the structure's order.", "The listed frequencies are harmonic, at Γ and transverse, with each degenerate set given once. Stability away from Γ wasn't calculated.", "The static permittivity is for a cell that keeps its shape, so it leaves out any part from a piezoelectric strain.", "The remaining notes are on the crystal's structure and ground state.", "In a wide-gap oxide of Ti, V, Nb, Ta, Mo or W, the gap in r²SCAN is typically 0 to 15% below the measured edge of absorption, by our tests."], "structure": {"cell": {"a": 9.667, "b": 5.579, "c": 5.591, "beta": 125.25}, "sites": [["Ca", "2a", 0, 0, 0], ["La", "2a", 0.4983, 0, 0.4675], ["Mg", "2a", 0.7498, 0, 0.2305], ["Nb", "2a", 0.248, 0, 0.7293], ["O", "2a", 0.0082, 0, 0.5885], ["O", "2a", 0.4931, 0, 0.8812], ["O", "4b", 0.1979, 0.2443, 0.4315], ["O", "4b", 0.3032, 0.2488, 0.0255]], "relaxed_in": "r²SCAN", "starting_structure": "a calculated one from the Alexandria database"}, "values": {"static_permittivity": 35.9, "electronic_permittivity": 4.36, "ionic_permittivity": 31.5, "refractive_index": 2.09, "principal_refractive_indices": [2.074, 2.081, 2.113], "birefringence": 0.04, "reflectance_below_the_gap": 0.124, "electronic_polarisability_Å3_per_formula_unit": 15.5, "static_permittivity_tensor": [[23.2, 0, 3.8], [0, 59.1, 0], [3.8, 0, 25.2]], "electronic_permittivity_tensor": [[4.34, 0, -0.04], [0, 4.3, 0], [-0.04, 0, 4.45]], "born_charges_e": [{"site": "Ca", "mean": 2.48, "tensor": [[2.4, 0, -0.26], [0, 2.5, 0], [0.04, 0, 2.54]]}, {"site": "La", "mean": 4.25, "tensor": [[4.17, 0, -0.68], [0, 4.11, 0], [-0.04, 0, 4.48]]}, {"site": "Mg", "mean": 2.52, "tensor": [[2.57, 0, 0.22], [0, 2.51, 0], [-0.22, 0, 2.5]]}, {"site": "Nb", "mean": 6.07, "tensor": [[6.04, 0, 0.51], [0, 5.79, 0], [-0.25, 0, 6.38]]}, {"site": "O1", "mean": -2.48, "tensor": [[-3.43, 0, -0.46], [0, -2.07, 0], [-0.49, 0, -1.95]]}, {"site": "O2", "mean": -2.64, "tensor": [[-3.89, 0, 0.06], [0, -1.62, 0], [0.08, 0, -2.4]]}, {"site": "O3", "mean": -2.56, "tensor": [[-2.17, 0.09, 0.2], [0.17, -2.88, 0.89], [0.25, 0.79, -2.62]]}, {"site": "O4", "mean": -2.55, "tensor": [[-1.77, 0.26, 0.11], [0.17, -2.72, -0.61], [0.18, -0.55, -3.15]]}], "infrared_active_frequencies_cm-1": [77, 99, 106, 147, 173, 180, 190, 225, 227, 249, 276, 298, 308, 317, 346, 379, 383, 392, 411, 436, 452, 536, 558, 560, 572, 610, 775], "permittivity_that_each_adds": [11.9, 0.26, 2.98, 2.53, 0.87, 0.0, 2.07, 1.02, 0.28, 1.03, 2.9, 0.04, 1.29, 2.02, 0.74, 0.14, 0.12, 0.21, 0.01, 0.0, 0.04, 0.1, 0.02, 0.25, 0.39, 0.28, 0.0], "other_optical_frequencies_cm-1": [], "highest_polar_longitudinal_frequency_cm-1": 775}, "ground_state": {"method": "r²SCAN", "program": "dft", "energy_above_hull_meV_per_atom": 6, "magnetic_order": "none"}, "notes_on_the_results": {"notes": ["Of the 31.5 that the ions add to the mean permittivity, 11.9 comes from the vibration at 77 cm⁻¹ (kinetic energy 67% O and 30% Ca), 2.98 from that at 106 cm⁻¹ (64% O and 28% La) and 2.90 from that at 277 cm⁻¹ (43% O, 33% Nb and 22% Mg). The polar vibrations' mean frequency, weighted by what each adds and taken over inverse squares, is 109 cm⁻¹.", "The lowest optical vibration's kinetic energy is 67% O and 30% Ca, and the highest one's 100% O."]}, "run_times": {"this_property": ["r²SCAN DFPT Γ-point phonons, permittivity and Born charges with their ground state (10 atoms, 4×4×4 k-mesh, further k-points of its own for the field's response): 22 s on 16 vCPUs (Intel Xeon).", "r²SCAN DFPT Γ-point phonons with their ground state (10 atoms, 300 k-points): 31 s on 16 vCPUs (AMD EPYC).", "Together these used 14 vCPU-minutes."]}}